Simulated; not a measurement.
{"formula": "Pd3Ga7", "space_group": "Im-3m", "property": "plasma frequency and Fermi velocity", "method": {"name": "r²SCAN", "program": "The DFT code and BoltzTraP2 26.3.1", "known_error": "In our tests on 28 metals, its plasma frequencies missed the measured ones by 13% in the median and were mostly too high, most of all in the magnets Fe and FeSn, at 1.7 and 2.6 times the measured."}, "notes": ["BoltzTraP2 interpolated the bands from 413 irreducible k-points. The sums over the Fermi surface are at 300 K, without spin–orbit coupling. The plasma frequency is Drude's, unscreened. All electrons are taken to have one mean free path λ, which isn't calculated. Correlations that make electrons heavier are left out."], "structure": {"cell": {"a": 8.78}, "sites": [["Pd", "12e", 0.3437, 0, 0], ["Ga", "12d", 0.25, 0, 0.5], ["Ga", "16f", 0.1638, 0.1638, 0.1638]], "relaxed_in": "r²SCAN", "starting_structure": "a calculated one from the Materials Project"}, "values": {"plasma_frequency_eV": 5.13, "rms_fermi_velocity_1e5_m_per_s": 9.24, "resistivity_times_mean_free_path_1e-16_ohm_m2": 17.8}, "ground_state": {"method": "r²SCAN", "program": "dft", "energy_above_hull_meV_per_atom": 0, "magnetic_order": "none"}, "run_times": {"this_property": ["r²SCAN single point with band energies (20 atoms, 5×5×5 k-mesh, bands at 16 k-points): 18 s on 4 vCPUs (AMD EPYC).", "r²SCAN single point with band energies, 8 runs (20 atoms, 5×5×5 k-mesh): from 11 s (bands at 35 k-points) to 38 s (bands at 320 k-points) on 16 vCPUs (AMD EPYC), summing to 3.8 min.", "BoltzTraP2, band interpolation and Boltzmann transport, 5 runs (20 atoms): from 5 s (6 bands, 16 irreducible k-points) to 12 s (7 bands, 413 irreducible k-points) on 4 vCPUs (AMD EPYC), summing to 43 s.", "Together these used 65 vCPU-minutes."]}}